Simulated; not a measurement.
{"formula": "KHg(HF2)F4", "space_group": "P-1", "property": "relaxed structure and formation energy", "method": {"name": "r²SCAN", "program": "our DFT code", "known_error": "On oxides and halides in our tests, it missed measured formation enthalpies by 0.07 eV per atom and volumes by 1% on average. Its competing phases and elements may have used any of our builds. Put on one zero, their energies agreed within 0.13 meV per atom in nine of ten, but about one magnetic run in fifty ended in another state."}, "notes": ["DFT took every step of the relaxation. No distortion of lower symmetry was looked for, except any that an order of spins or orbitals brings, so the crystal may be unstable against one.", "The values with spin–orbit coupling rest on a further run, with no atom moved. All the others leave it out. In our tests on six compounds, our DFT code and VASP differed by 0.01 eV per atom on average in the coupling's effect on the formation energy.", "The hull is built from a list of measured and predicted phases of these elements, in the same method. Most of those were relaxed by a learned potential and then loosely by DFT, which in a few left the potential's cell as it was.", "A label such as F1 counts that element's sites, in the structure's order.", "The formation energy is relative to bcc K, solid Hg, H₂ molecules and F₂ molecules.", "Our list of phases has no other structure of this formula, so none was compared.", "The gap of a halide in r²SCAN is typically 25 to 35% too narrow, by our tests."], "caution": "Some of these results are doubtful; see the notes after them.", "values": {"formation_energy_eV_per_atom": -1.689, "energy_above_hull_meV_per_atom": 0, "cohesive_energy_eV_per_atom": 2.68, "band_gap_eV": 1.29, "gap_is_direct": false, "least_direct_gap_eV": 1.31, "density_g_per_cm3": 4.56, "volume_Å3_per_atom": 14.35, "magnetic_order": "none", "formation_energy_with_spin_orbit_eV_per_atom": -1.707, "band_gap_with_spin_orbit_eV": 1.34, "least_direct_gap_with_spin_orbit_eV": 1.36, "dimensions_of_bonding": 3, "is_polar": false, "nearest_neighbours_Å": {"H–F": 1.14, "Hg–F": 1.92, "K–F": 2.69}, "neighbours": {"K": "8 F at 2.69 to 2.93 Å [KF₈ cube; 2 more F at 3.35 Å]", "Hg": "6 F (4 at 1.92 and 2 at 2.52 Å) [HgF₄ square]", "H": "2 F at 1.14 Å (180° apart)", "F1": "1 Hg at 1.92 Å and 1 K at 2.75 Å", "F2": "1 Hg at 1.92 Å and 1 K at 2.93 Å", "F3": "1 H at 1.14 Å, 1 Hg at 2.52 Å and 2 K at 2.69 and 2.91 Å"}, "shortest_distances_of_other_pairs_Å": {"K–Hg": 3.86}, "lowest_mixture_of_other_formulas": [{"formula": "KHgF4", "space_group": "I4/mcm", "share_of_atoms": 0.4, "formation_energy_eV_per_atom": -1.938, "structure_is_by_analogy": true}, {"formula": "K2(HF)4(HF2)F", "space_group": "P2_1/c", "share_of_atoms": 0.311, "formation_energy_eV_per_atom": -2.137, "structure_is_from": "the Materials Project"}, {"formula": "HgF4", "space_group": "P2_1/c", "share_of_atoms": 0.222, "formation_energy_eV_per_atom": -1.067, "structure_is_from": "our own calculations"}, {"formula": "F2", "space_group": "C2/c", "share_of_atoms": 0.067, "formation_energy_eV_per_atom": -0.048, "structure_is_from": "the Materials Project"}], "energy_above_that_mixture_meV_per_atom": -9}, "structure": {"cell": {"a": 4.546, "b": 5.134, "c": 5.76, "alpha": 93.29, "beta": 104.58, "gamma": 95.12}, "sites": [["K", "1a", 0, 0, 0], ["Hg", "1h", 0.5, 0.5, 0.5], ["H", "1e", 0.5, 0.5, 0], ["F", "2i", 0.1315, 0.5981, 0.2929], ["F", "2i", 0.2819, 0.164, 0.5087], ["F", "2i", 0.4686, 0.6884, 0.9057]], "relaxed_in": "r²SCAN", "before_relaxation": {"source": "a calculated one from the Alexandria database", "space_group": "P1", "cell": {"a": 4.714, "b": 5.381, "c": 5.902, "alpha": 93.13, "beta": 107.91, "gamma": 94.43}, "sites": [["K", "1a", 0, 0, 0], ["Hg", "1a", 0.4687, 0.5127, 0.5137], ["H", "1a", 0.4722, 0.5223, 0.0141], ["F", "1a", 0.0936, 0.6263, 0.3086], ["F", "1a", 0.2492, 0.184, 0.5094], ["F", "1a", 0.4579, 0.7032, 0.9138], ["F", "1a", 0.4845, 0.3436, 0.1114], ["F", "1a", 0.6876, 0.8409, 0.5142], ["F", "1a", 0.8437, 0.4015, 0.7222]]}}, "notes_on_the_results": {"notes": ["The crystal's relaxation began in space group P1 with 9 atoms in the primitive cell, and ended within 0.03 Å of the higher symmetry of space group P-1.", "Started from a learned potential's guess instead, DFT relaxes the crystal into another form, which isn't clearly lower.", "No moments survive from a start with parallel spins.", "The band gap is indirect, from the zone-boundary point k = (0, 0.5, 0) to the zone-boundary point k = (0.5, −0.5, 0). The least direct gap lies at the zone-boundary point k = (0.5, −0.5, 0). Here k is in the reciprocal axes of the conventional cell."]}, "run_times": {"relaxation_and_ground_state": ["The learned potential PET-MAD, first guess at the structure, which DFT may not use (9 atoms): 21 s on 4 vCPUs (AMD EPYC).", "Our DFT code, r²SCAN single point, 3 runs (9 atoms): from 10 s (48 k-points) to 43 s (75 k-points, spin-polarised) on 4 vCPUs (Intel Xeon), summing to 71 s.", "Our DFT code, r²SCAN relaxation, 6 runs (9 atoms): from 11 s (75 k-points, 4 steps) to 24 s (320 k-points, 2 steps) on 16 vCPUs (Intel Xeon), summing to 90 s.", "Our DFT code, r²SCAN single point with band energies (9 atoms, 75 k-points, bands at 260 k-points): 12 s on 16 vCPUs (Intel Xeon).", "Our DFT code, r²SCAN single point with band energies, 2 runs (9 atoms, 75 k-points): 16 s (bands at 15 k-points) and 27 s (bands at 75 k-points) on 4 vCPUs (Intel Xeon).", "Our DFT code, r²SCAN+SOC single point with band energies (9 atoms, 48 k-points, bands at 13 k-points): 5 s on 16 vCPUs (AMD EPYC).", "Together these used 38 vCPU-minutes."]}}